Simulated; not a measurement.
{"formula": "NaTiSi2O6", "space_group": "P-1", "property": "phonon spectrum", "method": {"name": "harmonic phonons by finite displacements in r²SCAN+U", "program": "The DFT code for the forces and phonopy 4.13 for the interpolation, with our own scripts for the force constants and sums", "known_error": "In our tests of r²SCAN on magnetic insulators, mostly with a U, the highest optical frequency at Γ, without any longitudinal shift, was typically 1% from the measured one and at worst 35% (17 crystals), and the entropy, which lacks the spins' part, up to 22% too low (4)."}, "notes": ["The force constants are from frozen waves at 8 distinct wavevectors, on a superlattice that is at least 10 Å across.", "The LO–TO splitting is from Born charges and ε∞ found by perturbation theory with PBEsol+U, on the crystal as relaxed in PBEsol+U, with a U of 4 eV on Ti, so the longitudinal modes and the highest frequency are less sure than the rest.", "The optical frequencies at Γ are without the shift of the longitudinal modes.", "The sums over the modes are given whether or not the crystal survives to each temperature, and leave out anharmonicity, thermal expansion and the spins' part.", "An instability between the calculated wavevectors could be missed, as could a weak one to a uniform strain.", "The Debye temperature is that of a Debye spectrum with the same mean frequency, and can lie far from the usual one, which rests on the sound waves.", "The dispersion's lines are in the reciprocal axes of the conventional cell, and run from Γ up to the wave that doubles the primitive cell. A point with * is interpolated, which is least sure for the lowest branches, and can make a real mode imaginary. At ζ = 0 the longitudinal modes have their shift for that direction.", "Wavevectors q are in the reciprocal axes of the conventional cell.", "The remaining notes are on the crystal's structure and ground state.", "r²SCAN+U can choose the wrong magnetic order, or give one to a crystal that really has none.", "A U can give moments to a compound with one d electron that really has none, as it does the metal SrVO₃, and VO₂, whose ions really pair.", "With a U, an order of the d orbitals can distort a crystal far more than it really does."], "caution": "Some of these results are doubtful; see the notes after them.", "values": {"has_imaginary_modes": false, "highest_frequency_cm-1": 1151, "optical_frequencies_at_gamma_cm-1": [109, 120, 126, 146, 149, 174, 177, 181, 188, 211, 213, 219, 230, 247, 260, 261, 277, 285, 295, 296, 304, 319, 319, 342, 352, 363, 383, 384, 391, 392, 397, 461, 465, 478, 492, 499, 512, 536, 545, 547, 567, 636, 671, 732, 754, 855, 878, 897, 942, 957, 961, 984, 985, 1030, 1033, 1036, 1042], "highest_longitudinal_frequency_at_gamma_cm-1": 1149, "frequencies_at_zone_boundary_cm-1": {"q = (0, 1/2, 1/2)": [67, 106, 122, 128, 130, 140, 145, 166, 171, 200, 200, 207, 216, 219, 228, 230, 255, 260, 271, 290, 293, 302, 302, 310, 321, 323, 339, 358, 365, 370, 382, 391, 406, 413, 447, 451, 463, 488, 494, 508, 523, 531, 540, 600, 670, 678, 742, 744, 866, 874, 907, 942, 954, 960, 974, 995, 1025, 1035, 1063, 1145], "q = (0, 0, 1/2)": [76, 86, 94, 117, 133, 137, 140, 155, 158, 182, 185, 190, 206, 210, 224, 236, 243, 261, 268, 286, 292, 295, 299, 310, 329, 333, 345, 350, 372, 376, 386, 394, 401, 404, 452, 463, 474, 484, 497, 515, 527, 547, 556, 579, 647, 677, 739, 749, 861, 868, 938, 938, 955, 960, 978, 978, 1037, 1038, 1048, 1146], "q = (1/2, 0, 1/2)": [81, 117, 134, 135, 140, 153, 168, 171, 177, 200, 202, 213, 221, 229, 234, 240, 261, 266, 275, 285, 288, 300, 307, 313, 316, 319, 336, 342, 353, 366, 368, 380, 421, 426, 448, 463, 475, 480, 503, 506, 548, 552, 558, 579, 670, 673, 696, 701, 882, 884, 901, 921, 949, 951, 1021, 1023, 1047, 1050, 1055, 1081], "q = (0, 1/2, 0)": [81, 85, 100, 115, 131, 134, 137, 156, 160, 188, 195, 202, 212, 226, 230, 236, 242, 250, 273, 280, 294, 296, 302, 310, 322, 329, 342, 350, 371, 374, 384, 387, 398, 401, 451, 467, 475, 478, 510, 520, 531, 542, 550, 591, 649, 680, 739, 748, 868, 871, 934, 943, 958, 959, 964, 1008, 1036, 1039, 1057, 1126], "q = (1/2, 1/2, 0)": [84, 115, 134, 138, 141, 152, 164, 165, 184, 207, 211, 213, 225, 227, 237, 254, 259, 270, 271, 286, 287, 297, 310, 312, 312, 320, 337, 342, 351, 372, 376, 377, 416, 420, 438, 443, 477, 481, 507, 518, 550, 554, 566, 570, 674, 677, 696, 700, 882, 889, 893, 903, 962, 983, 1017, 1020, 1036, 1046, 1063, 1074], "q = (1/2, 0, 0)": [96, 101, 112, 120, 147, 150, 154, 155, 193, 193, 205, 207, 215, 222, 234, 237, 258, 260, 277, 277, 283, 289, 309, 310, 319, 322, 335, 341, 348, 354, 380, 401, 414, 428, 439, 452, 484, 491, 505, 505, 545, 546, 580, 591, 678, 680, 690, 692, 876, 890, 910, 920, 950, 973, 1007, 1012, 1035, 1047, 1068, 1070], "q = (1/2, 1/2, 1/2)": [123, 125, 139, 140, 146, 155, 177, 189, 195, 199, 206, 209, 216, 223, 248, 250, 265, 266, 283, 287, 296, 304, 310, 318, 324, 328, 335, 338, 341, 354, 375, 375, 420, 431, 442, 443, 471, 480, 508, 511, 549, 552, 562, 565, 654, 657, 711, 714, 882, 886, 897, 905, 944, 958, 1027, 1032, 1044, 1052, 1066, 1077]}, "dispersion_cm-1": {"(ζ, 0, 0)": {"ζ = 0": [0, 0, 0, 109, 122, 126, 146, 150, 174, 177, 183, 188, 211, 213, 219, 233, 252, 261, 261, 277, 285, 296, 300, 304, 319, 319, 342, 352, 364, 383, 385, 391, 392, 403, 465, 477, 492, 499, 512, 536, 544, 547, 567, 575, 636, 671, 732, 754, 855, 878, 904, 942, 961, 982, 984, 1025, 1033, 1035, 1042, 1079], "ζ = 1/4*": [61, 65, 112, 119, 132, 154, 157, 165, 180, 190, 197, 201, 204, 208, 214, 239, 248, 255, 264, 282, 285, 291, 295, 299, 308, 327, 338, 354, 363, 371, 380, 390, 402, 425, 437, 477, 488, 500, 515, 528, 537, 553, 555, 589, 640, 672, 719, 732, 865, 890, 899, 939, 954, 976, 998, 1014, 1035, 1044, 1048, 1079], "ζ = 1/2": [96, 101, 112, 120, 147, 150, 154, 155, 193, 193, 205, 207, 215, 222, 234, 237, 258, 260, 277, 277, 283, 289, 309, 310, 319, 322, 335, 341, 348, 354, 380, 401, 414, 428, 439, 452, 484, 491, 505, 505, 545, 546, 580, 591, 678, 680, 690, 692, 876, 890, 910, 920, 950, 973, 1007, 1012, 1035, 1047, 1068, 1070]}, "(0, ζ, 0)": {"ζ = 0": [0, 0, 0, 109, 122, 126, 146, 150, 174, 177, 188, 189, 213, 215, 219, 230, 248, 261, 265, 277, 289, 296, 304, 308, 319, 319, 342, 352, 372, 383, 386, 391, 392, 418, 461, 465, 492, 496, 500, 512, 543, 547, 567, 571, 643, 671, 732, 754, 855, 879, 930, 942, 959, 961, 984, 1024, 1030, 1033, 1042, 1114], "ζ = 1/4*": [48, 53, 95, 111, 121, 129, 143, 152, 167, 182, 186, 203, 210, 221, 226, 237, 247, 250, 258, 282, 293, 295, 304, 312, 319, 323, 342, 351, 372, 378, 383, 391, 395, 412, 456, 466, 484, 485, 508, 513, 537, 545, 554, 586, 646, 675, 735, 751, 860, 877, 930, 943, 959, 961, 974, 1012, 1033, 1040, 1050, 1120], "ζ = 1/2": [81, 85, 100, 115, 131, 134, 137, 156, 160, 188, 195, 202, 212, 226, 230, 236, 242, 250, 273, 280, 294, 296, 302, 310, 322, 329, 342, 350, 371, 374, 384, 387, 398, 401, 451, 467, 475, 478, 510, 520, 531, 542, 550, 591, 649, 680, 739, 748, 868, 871, 934, 943, 958, 959, 964, 1008, 1036, 1039, 1057, 1126]}, "(0, 0, ζ)": {"ζ = 0": [0, 0, 0, 109, 123, 126, 146, 151, 174, 177, 182, 188, 213, 214, 219, 231, 248, 261, 266, 277, 286, 296, 304, 309, 319, 319, 342, 352, 375, 383, 386, 391, 392, 414, 461, 465, 492, 495, 501, 512, 536, 547, 567, 567, 645, 671, 732, 754, 855, 879, 923, 942, 957, 961, 984, 988, 1032, 1033, 1042, 1138], "ζ = 1/4*": [47, 52, 95, 110, 118, 132, 144, 149, 164, 182, 185, 191, 203, 213, 228, 237, 245, 254, 266, 274, 293, 302, 306, 312, 313, 324, 345, 352, 375, 378, 389, 393, 396, 409, 459, 462, 486, 489, 498, 514, 531, 547, 559, 576, 646, 674, 735, 752, 857, 875, 929, 942, 957, 960, 980, 984, 1032, 1039, 1044, 1142], "ζ = 1/2": [76, 86, 94, 117, 133, 137, 140, 155, 158, 182, 185, 190, 206, 210, 224, 236, 243, 261, 268, 286, 292, 295, 299, 310, 329, 333, 345, 350, 372, 376, 386, 394, 401, 404, 452, 463, 474, 484, 497, 515, 527, 547, 556, 579, 647, 677, 739, 749, 861, 868, 938, 938, 955, 960, 978, 978, 1037, 1038, 1048, 1146]}}, "density_of_states": {"bin_width_cm-1": 100, "percent_of_modes": [2, 16, 19, 17, 10, 10, 4, 3, 4, 7, 8, 1]}, "mean_frequency_cm-1": 471, "mean_frequency_by_element_cm-1": {"Na": 191, "Ti": 297, "Si": 589, "O": 508}, "debye_temperature_of_the_mean_frequency_K": 904, "widest_gap_cm-1": 101, "branch_groups": [{"branches": 44, "range_cm-1": [0, 600], "kinetic_energy_percent": {"O": 59, "Si": 14, "Na": 14, "Ti": 13}}, {"branches": 4, "range_cm-1": [635, 754], "kinetic_energy_percent": {"Si": 55, "O": 43}}, {"branches": 12, "range_cm-1": [855, 1151], "kinetic_energy_percent": {"O": 71, "Si": 29}}], "zero_point_energy_meV_per_atom": 87.6, "vibrational_free_energy_meV_per_atom": {"50 K": 88, "100 K": 87, "200 K": 80, "298 K": 68, "600 K": -3, "1000 K": -148}, "vibrational_entropy_J_per_K_mol_atoms": {"50 K": 0.6, "100 K": 3.0, "200 K": 9.4, "298 K": 15.2, "600 K": 28.9, "1000 K": 40.6}, "isochoric_heat_capacity_J_per_K_mol_atoms": {"50 K": 1.6, "100 K": 5.9, "200 K": 12.7, "298 K": 16.6, "600 K": 21.9, "1000 K": 23.7}, "isochoric_specific_heat_at_298_K_J_per_g_K": 0.746, "mean_on_site_force_constant_N_per_m": {"Na": 56, "Ti": 300, "Si": 728, "O": 326}, "rms_displacement_along_one_axis_at_298_K_Å": {"Na": 0.116, "Ti": 0.064, "Si": 0.063, "O": 0.083}, "rms_displacement_along_one_axis_at_0_K_Å": {"Na": 0.066, "Ti": 0.039, "Si": 0.04, "O": 0.056}, "rms_displacement_by_axis_at_298_K_Å": {"Na": {"a": 0.114, "b": 0.123, "c": 0.129}, "Ti": {"a": 0.065, "b": 0.065, "c": 0.064}, "Si": {"a": 0.061, "b": 0.065, "c": 0.065}, "O": {"a": 0.081, "b": 0.083, "c": 0.084}}}, "measured": ["Measured on NaTi(SiO3)2 (C2/c): highest zone-centre phonon 1042 cm⁻¹ (powder, 295 K, Raman scattering).", "Measured on NaTi(SiO3)2 (C2/c): highest zone-centre phonon 1040 cm⁻¹ (polycrystal, 300 K, infrared reflectivity)."], "structure": {"cell": {"a": 5.322, "b": 6.534, "c": 6.663, "alpha": 84.91, "beta": 77.48, "gamma": 77.77}, "sites": [["Na", "2i", 0.243, 0.1974, 0.2981], ["Ti", "2i", 0.255, 0.599, 0.9033], ["Si", "2i", 0.2419, 0.1219, 0.7941], ["Si", "2i", 0.2569, 0.7004, 0.3839], ["O", "2i", 0.0161, 0.1408, 0.657], ["O", "2i", 0.1505, 0.3048, 0.9605], ["O", "2i", 0.1909, 0.6086, 0.6141], ["O", "2i", 0.3022, 0.8866, 0.8898], ["O", "2i", 0.3546, 0.5355, 0.2002], ["O", "2i", 0.481, 0.8455, 0.3598]], "relaxed_in": "r²SCAN+U (U = 1.4 eV on Ti)", "starting_structure": "a measured one from the Crystallography Open Database"}, "ground_state": {"method": "r²SCAN+U", "program": "dft", "energy_above_hull_meV_per_atom": 0, "magnetic_order": "antiferromagnetic"}, "notes_on_the_results": {"notes": ["The zone's boundary is listed only where a wave doubles the cell. The softest mode there has 52% of its kinetic energy on O, 24% on Na and 16% on Si. O moves furthest.", "The forces are those of its calculated antiferromagnetic order at 0 K.", "Its d or f orbitals are ordered, and how its modes split depends on which of their states the search found.", "The remaining notes are on the crystal's structure and ground state.", "The crystal's relaxation began in space group C2/c with 20 atoms in the primitive cell, and didn't keep that symmetry."]}, "run_times": {"this_property": ["r²SCAN+U single point, 271 runs (spin-polarised): from 26 s (40 atoms, 48 k-points) to 89 s (80 atoms, 24 k-points) on 16 vCPUs, summing to 4.6 h.", "PBEsol+U single point, 3 runs (40 atoms, spin-polarised): from 12 s (24 k-points) to 34 s (90 k-points) on 16 vCPUs (AMD EPYC), summing to 59 s.", "PBEsol+U search for the lowest filling of the orbitals (40 atoms, 8 k-points, spin-polarised, light settings): 2.4 min on 4 vCPUs (AMD EPYC).", "PBEsol+U relaxation (40 atoms, 24 k-points, spin-polarised, 9 steps): 35 s on 16 vCPUs (AMD EPYC).", "PBEsol+U single point with band energies, 2 runs (40 atoms, 90 k-points, spin-polarised): 55 s (bands at 44 k-points) and 71 s (bands at 110 k-points) on 16 vCPUs (AMD EPYC).", "PBEsol+U DFPT permittivity and Born charges with their ground state (40 atoms, 24 k-points, 32-point k-mesh for the field's response in a reduced basis, spin-polarised): 6.3 min on 16 vCPUs (AMD EPYC).", "phonopy, phonon spectrum and thermal properties from given force constants (20 atoms): 9 s on 4 vCPUs (AMD EPYC).", "phonopy, phonon density of states from given force constants (20 atoms): 5 s on 4 vCPUs (AMD EPYC).", "phonopy, phonon dispersion from given force constants (20 atoms): 2 s on 4 vCPUs (AMD EPYC).", "Together these used 76 vCPU-hours."]}}